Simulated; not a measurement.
{"formula": "CsLiPu2S4", "space_group": "Cmcm", "property": "electric field gradients and quadrupole couplings", "method": {"name": "r²SCAN+rVV10", "program": "dft", "known_error": "In our tests on 74 crystals, none a known magnet or with a U, 83 quadrupole couplings lay typically 10% from the measured ones, but small ones can be far off, and in four salts with nearly degenerate d orbitals Fe's Mössbauer splittings were mostly 1.6 to 3 times too large."}, "notes": ["The gradients are for atoms at rest. Vzz is the tensor's principal value of largest size. A coupling is the size of eQVzz/h, for the isotope's tabulated quadrupole moment Q (Stone, IAEA, INDC(NDS)-0833, 2021). A site's number counts its element's sites in the structure's order.", "Spin–orbit coupling is left out, which can move the gradients at and beside Pu. In our tests it moved some heavy elements' by next to nothing, and Bi's in Bi₂Se₃ by over half.", "The gradients are those of the magnetic state, whose order, uneven filling of the orbitals or slight distortion can give a site a gradient or an asymmetry that the structure's symmetry forbids. Where it makes a site's atoms differ, the largest is given. An NQR line leaves out the hyperfine field of that order, which would split it.", "The remaining notes are on the crystal's structure and ground state.", "A partly filled 5f shell has several states in r²SCAN, and a calculation can end in one that is up to 0.1 eV per atom above the lowest, with another gap and another ranking of the magnetic orders.", "r²SCAN puts the filled 5f levels of plutonium too high and the empty ones too low, so the real gap may be much wider than r²SCAN's.", "The ground state's two gaps alone don't show whether spin–orbit coupling has inverted the bands.", "r²SCAN+rVV10 can choose the wrong magnetic order, or give one to a crystal that really has none."], "caution": "Some of these results are doubtful; see the notes after them.", "structure": {"cell": {"a": 4.132, "b": 14.099, "c": 14.15}, "sites": [["Cs", "4c", 0, 0.1067, 0.25], ["Li", "4c", 0, 0.829, 0.25], ["Pu", "8f", 0, 0.3683, 0.0578], ["S", "4a", 0, 0, 0], ["S", "4c", 0, 0.4136, 0.25], ["S", "8f", 0, 0.2545, 0.6037]], "relaxed_in": "r²SCAN+rVV10", "starting_structure": "a calculated one from the Alexandria database"}, "values": {"sites": {"Cs": {"Vzz_1e21_V_per_m2": -4.68, "asymmetry": 0.69, "isotope": "133Cs", "quadrupole_coupling_size_MHz": 0.388, "highest_NQR_line_MHz": 0.079}, "Li": {"Vzz_1e21_V_per_m2": -0.072, "asymmetry": 0.5, "Vzz_axis": "along a", "isotope": "7Li", "quadrupole_coupling_size_MHz": 0.07, "highest_NQR_line_MHz": 0.036}, "Pu": {"Vzz_1e21_V_per_m2": null}, "S1": {"Vzz_1e21_V_per_m2": 1.46, "asymmetry": 0.9, "isotope": "33S", "quadrupole_coupling_size_MHz": 2.45, "highest_NQR_line_MHz": 1.38}, "S2": {"Vzz_1e21_V_per_m2": 0.62, "asymmetry": 0.44, "isotope": "33S", "quadrupole_coupling_size_MHz": 1.05, "highest_NQR_line_MHz": 0.54}, "S3": {"Vzz_1e21_V_per_m2": -0.8, "asymmetry": 0.43, "isotope": "33S", "quadrupole_coupling_size_MHz": 1.34, "highest_NQR_line_MHz": 0.688}}}, "ground_state": {"method": "r²SCAN+rVV10", "program": "dft", "energy_above_hull_meV_per_atom": 0, "magnetic_order": "ferromagnetic"}, "notes_on_the_results": {"notes": ["In 10²¹ V/m², Vzz comes out as +5.25 (asymmetry 0.48) at Pu. That isn't given as a value, since the f shell may be partly filled, and this calculation can't be relied on for which of its orbitals are filled.", "Where the asymmetry is near 1, Vzz's sign and axis say little.", "The remaining notes are on the crystal's structure and ground state.", "The ground state's moments on plutonium are the spins alone, without the orbital moments that spin–orbit coupling brings. The real moments on plutonium, and their order, may be quite different, or they may vanish.", "The gap depends on the magnetic order: on the k-points of the final runs in r²SCAN+rVV10, an order with opposed spins at +1.8 meV per Pu has a gap about 0.7 eV wider than the given order's."]}, "run_times": {"this_property": ["r²SCAN+rVV10 single point with electric field gradients (16 atoms, 96 k-points, spin-polarised): 2.2 min on 16 vCPUs (Intel Xeon)."]}}